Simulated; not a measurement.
{"formula": "ScZr2NiCu2Ga3", "space_group": "Amm2", "property": "relaxed structure and formation energy", "method": {"name": "r²SCAN", "program": "dft", "known_error": "On alloys and other crystals with few anions or none in our tests, it missed measured formation enthalpies by 0.05 eV per atom and volumes by 1.5% on average. Its competing phases and elements may have used any of our builds. Put on one zero, their energies agreed within 0.13 meV per atom in nine of ten, but about one magnetic run in fifty ended in another state."}, "notes": ["A learned potential took the relaxation's first steps, and DFT finished it. No distortion of lower symmetry was looked for, except any that an order of spins or orbitals brings, so the crystal may be unstable against one.", "The hull is built from a list of measured and predicted phases of these elements, in the same method. Most of those were relaxed by a learned potential and then loosely by DFT, which in a few left the potential's cell as it was.", "In our tests the cohesive energies of 22 transition metals missed by 0.4 eV per atom on average, and a compound carries its elements' errors in proportion.", "The states at the Fermi level are averaged over about 0.1 eV.", "A label such as Ga1 counts that element's sites, in the structure's order.", "Our list of phases has no other structure of this formula, so none was compared."], "values": {"formation_energy_eV_per_atom": -0.564, "energy_above_hull_meV_per_atom": 23, "cohesive_energy_eV_per_atom": 4.61, "band_gap_eV": 0.0, "states_at_fermi_level_per_eV_per_atom": 0.66, "unenhanced_sommerfeld_coefficient_mJ_per_K2_per_mol_of_atoms": 1.55, "density_g_per_cm3": 7.2, "volume_Å3_per_atom": 15.94, "magnetic_order": "none", "dimensions_of_bonding": 3, "is_polar": true, "nearest_neighbours_Å": {"Cu–Ga": 2.51, "Ni–Ga": 2.51, "Sc–Ni": 2.67, "Zr–Ni": 2.68}, "neighbours": {"Sc": "1 Ni at 2.67 Å, 4 Cu at 2.76 Å, 6 Ga (2 at 2.99 and 4 at 3.02 Å) and 4 Zr (2 at 3.42 and 2 at 3.44 Å)", "Zr": "1 Ni at 2.68 Å, 4 Cu (2 at 2.77 and 2 at 2.78 Å), 6 Ga (2 at 2.96, 2 at 3.02 and 2 at 3.04 Å), 2 Sc at 3.42 and 3.44 Å and 2 Zr at 3.45 Å", "Ni": "6 Ga (4 at 2.51 and 2 at 2.52 Å), 1 Sc at 2.67 Å and 2 Zr at 2.68 Å", "Cu": "3 Ga (2 at 2.51 and 1 at 2.52 Å), 2 Sc at 2.76 Å and 4 Zr (2 at 2.77 and 2 at 2.78 Å)", "Ga1": "2 Cu at 2.51 Å, 2 Ni at 2.52 Å, 2 Ga at 2.80 Å, 2 Sc at 2.99 Å and 4 Zr at 3.02 Å", "Ga2": "2 Cu at 2.51 and 2.52 Å, 2 Ni at 2.51 Å, 2 Ga at 2.78 and 2.80 Å, 4 Zr (2 at 2.96 and 2 at 3.04 Å) and 2 Sc at 3.02 Å"}, "shortest_distances_of_other_pairs_Å": {"Cu–Cu": 3.75, "Sc–Sc": 3.86, "Ni–Ni": 3.86}, "lowest_mixture_of_other_formulas": [{"formula": "ScCuGa", "space_group": "Imm2", "share_of_atoms": 0.333, "formation_energy_eV_per_atom": -0.561, "structure_is_from": "Alexandria"}, {"formula": "ZrCuGa", "space_group": "P-6m2", "share_of_atoms": 0.333, "formation_energy_eV_per_atom": -0.512, "structure_is_by_analogy": true}, {"formula": "ZrNiGa", "space_group": "P-62m", "share_of_atoms": 0.333, "formation_energy_eV_per_atom": -0.691, "structure_is_from": "the Materials Project"}], "energy_above_that_mixture_meV_per_atom": 23}, "structure": {"cell": {"a": 3.864, "b": 11.283, "c": 6.582}, "sites": [["Sc", "2a", 0, 0, 0], ["Zr", "4d", 0, 0.2042, 0.3872], ["Ni", "2a", 0, 0, 0.5941], ["Cu", "4e", 0.5, 0.1663, 0.0931], ["Ga", "2b", 0.5, 0, 0.3474], ["Ga", "4e", 0.5, 0.1234, 0.7168]], "relaxed_in": "r²SCAN", "before_relaxation": {"source": "a calculated one from the Open Quantum Materials Database", "space_group": "Amm2", "cell": {"a": 3.883, "b": 11.359, "c": 6.626}, "sites": [["Sc", "2a", 0, 0, 0], ["Zr", "4d", 0, 0.2046, 0.3868], ["Ni", "2a", 0, 0, 0.5951], ["Cu", "4e", 0.5, 0.1652, 0.0921], ["Ga", "2b", 0.5, 0, 0.3469], ["Ga", "4e", 0.5, 0.1245, 0.7162]]}}, "notes_on_the_results": {"notes": ["The formation energy is relative to hcp Sc (ferromagnetic in r²SCAN, unlike the real metal; the moments lower that metal by about 40 meV per Sc atom), ω-Zr (lower in r²SCAN than its usual form), ferromagnetic fcc Ni, fcc Cu and α-Ga.", "No lower state came from starting with parallel or opposed spins."]}, "run_times": {"relaxation_and_ground_state": ["The learned potential PET-OMat, first guess at the structure, which DFT may not use (9 atoms): 13 s on 4 vCPUs (AMD EPYC).", "r²SCAN single point, 8 runs (9 atoms): from 11 s (224 k-points, light settings) to 40 s (224 k-points, spin-polarised, light settings) on 4 vCPUs (AMD EPYC), summing to 3.6 min.", "r²SCAN single point, 4 runs (18 atoms, spin-polarised, light settings): from 18 s to 22 s (both of those: 128 k-points) on 16 vCPUs (AMD EPYC), summing to 78 s.", "r²SCAN relaxation (9 atoms, 288 k-points, 7 steps): 14 s on 16 vCPUs (AMD EPYC).", "r²SCAN single point with band energies (9 atoms, 300 k-points, bands at 265 k-points): 18 s on 16 vCPUs (AMD EPYC).", "Together these used 45 vCPU-minutes."]}}